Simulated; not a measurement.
{"material": "Er on 4H-SiC(0001)", "family": "contacts to silicon carbide", "design": {"semiconductor": "4H-SiC", "face": "(0001)", "contact": "Er"}, "name": "Er on 4H-SiC(0001)", "semiconductor": "4H-SiC", "semiconductor_face": "(0001)", "contact": "Er", "contact_structure": "hcp", "contact_space_group": "P6_3/mmc", "spin": "none, so any magnetic order is left out", "terminating_element": null, "segregated_element": null, "method": "Periodic cells of alternating semiconductor and contact, each with two interfaces and its own orientation of the contact, which takes the strain. The learned potential PET-MAD chose each cell's endings and arrangement. Our DFT code then relaxed all but the semiconductor's middle in r²SCAN (PAW, 480 eV). A barrier joins r²SCAN's Fermi level to the bulk's HSE06 band edges through the electrostatic potential in that middle, with spin–orbit coupling in the valence edge. It is the named face's, and the interface energy is the mean of that face's and the opposite one's. The interface energy is against the bulk semiconductor and the strained contact, whose strain energy is the learned potential's, at the chemical potentials given, which are in the middle of any range that is left free, and against the pure element for any added atoms. That with no reservoir has each cell at the potentials that favour it least, of those that the two crystals allow. A relaxation has settled once its forces are under 0.12 eV/Å and the next step promises under 0.03 eV, or once they are under 0.35 eV/Å and two steps have gained under 0.03 eV.", "check_against_measurements": {"summary": "This method failed its comparison with measurements on such contacts. Against 8 published barriers of cleanly laid or reacted contacts on bare 6H-SiC, it was 0.39 eV off (root mean square), and 0.18 eV too high on average. Seven more, on oxygen-covered 3C-SiC, were 0.71 eV too low. Over all 15, the difference between two contacts was 0.51 eV off, which is worse than the 0.41 eV of predicting none, and had the right sign in only 12 of 23 pairs that differ by 0.2 eV or more. Most compounds, and interface energies, are unchecked. The calculated gaps are 0.11 to 0.14 eV under the measured ones in Hara's thesis (Kyoto University). So these values are this method's, and aren't known to be a real contact's.", "properties": {}}, "known_limit": "Where our DFT code holds a lanthanide's 4f shell in the core, it uses pslibrary's PAW files with an added f projector. That projector was set by agreement with VASP, so a repeat in VASP isn't wholly independent.", "notes": ["on this polar face the barrier is rough, as the potential's slope in the semiconductor's middle is followed in a straight line to the face", "the 4f electrons of Er are held in the core, as for a trivalent atom", "every interface is clean and at 0 K; the search lets the outer 3 to 4 Å of each crystal mix, which for a reactive metal can take up most or all of the contact, as that may be only 11 Å thick", "the search is short and can miss the lowest arrangement, and the barriers have no image lowering or band bending", "the k-mesh is shifted to leave out the zone's centre, so states at a band's very edge aren't sampled; a negative barrier means that the Fermi level lies in the band, and its size is rough", "VASP supplied the band edges' small steps from the k-mesh to the true extrema, and the spin–orbit shift", "the learned potential was given Y in place of Er", "the search could add or remove outer atoms, so the element that meets the contact needn't be the one that usually ends this face"], "caution": "Some of these results are doubtful; see the notes after them.", "electron_barrier_eV": 0.96, "hole_barrier_eV": 2.18, "hse06_band_gap_eV": 3.14, "interface_energy_J_per_m2": 0.47, "interface_energy_with_no_reservoir_J_per_m2": 0.73, "values_are": "means over the cells", "cells_without_a_result": 0, "barrier_standard_error_eV": 0.27, "barrier_standard_error_is": "from the 0.27 eV by which such a contact's cells usually scatter", "chemical_potentials_against_the_elements_eV": {"Si": -0.36, "C": -0.36, "Er": 0.0}, "cells": [{"contact_face": "(0001)", "contact_strains_percent": [-0.9, -0.9], "area_angstrom2": 32.8, "formula": "C32Er16Si35", "electron_barrier_eV": 0.96, "hole_barrier_eV": 2.18, "interface_energy_J_per_m2": 0.47, "rough_electron_barrier_at_the_opposite_face_eV": 1.56, "depth_of_the_deepest_atom_whose_bonding_differs_from_the_bulks_angstrom": 5.1, "k_mesh": [6, 6, 1], "largest_force_eV_per_angstrom": 0.098, "relaxation_settled": true, "thickest_mixed_layer_angstrom": 3.2, "contact_atoms": 16, "contact_atoms_over_3.6_angstrom_from_the_semiconductors": 6, "structure_from_the_learned_potential": {"lattice_angstrom": [[6.152, 0.0, 0.0], [-3.076, 5.327, 0.0], [1.197, 1.843, 37.069]], "species": ["Er", "Er", "Er", "Si", "Er", "Er", "Si", "Si", "Er", "Er", "C", "C", "C", "C", "Si", "Si", "Si", "Si", "C", "C", "C", "C", "Si", "Si", "Si", "Si", "C", "C", "C", "C", "Si", "Si", "Si", "Si", "C", "C", "C", "C", "Si", "Si", "Si", "Si", "C", "C", "C", "C", "Si", "Si", "Si", "Si", "C", "C", "C", "C", "Si", "Si", "Si", "Si", "C", "C", "C", "C", "Si", "Si", "Si", "Si", "Si", "C", "C", "C", "Si", "Si", "Si", "C", "Er", "Er", "Er", "Er", "Er", "Er", "Er", "Er", "Er"], "cartesian_positions_angstrom": [[1.502, 2.538, -17.961], [-1.634, 4.223, -17.952], [4.46, 0.811, -17.282], [3.166, 3.144, -15.514], [1.315, 0.69, -14.994], [0.134, 3.628, -14.911], [4.272, 1.189, -14.288], [-0.161, 5.287, -12.466], [3.069, 3.449, -12.377], [0.004, 1.718, -12.2], [3.071, 0.007, -10.482], [-1.53, 2.652, -10.43], [-3.084, 5.324, -10.424], [1.53, 2.655, -10.416], [-1.54, 4.436, -9.822], [1.526, 4.438, -9.824], [3.072, 1.767, -9.808], [0.0, 1.773, -9.633], [-1.531, 4.441, -7.905], [1.528, 4.442, -7.903], [3.076, 1.766, -7.896], [-0.001, 1.773, -7.802], [3.074, 3.552, -7.273], [-0.001, 3.567, -7.236], [1.552, 0.876, -7.235], [4.598, 0.876, -7.234], [0.0, 3.555, -5.346], [1.542, 0.884, -5.345], [3.076, 3.552, -5.366], [4.61, 0.885, -5.345], [1.54, 4.438, -4.725], [3.076, 1.777, -4.725], [-1.54, 4.437, -4.725], [-0.0, 1.775, -4.727], [1.538, 4.44, -2.836], [3.076, 1.776, -2.836], [-1.538, 4.44, -2.836], [0.0, 1.776, -2.836], [0.0, 0.0, -2.205], [-1.538, 2.664, -2.205], [3.076, 0.0, -2.205], [1.538, 2.664, -2.205], [0.0, 0.0, -0.312], [-1.538, 2.664, -0.312], [3.076, 0.0, -0.312], [1.538, 2.664, -0.312], [1.538, 4.44, 0.312], [3.076, 1.776, 0.312], [-1.538, 4.44, 0.312], [0.0, 1.776, 0.312], [1.538, 4.44, 2.199], [3.076, 1.776, 2.199], [-1.538, 4.44, 2.199], [0.0, 1.776, 2.199], [0.0, 3.552, 2.83], [1.538, 0.888, 2.83], [3.076, 3.552, 2.83], [4.614, 0.888, 2.83], [-0.055, 3.546, 4.693], [1.538, 0.918, 4.769], [3.132, 3.548, 4.694], [4.612, 0.848, 4.805], [1.538, 4.336, 5.256], [3.092, 1.797, 5.377], [-1.536, 4.485, 5.409], [-0.018, 1.796, 5.376], [1.533, 3.262, 7.283], [0.025, 2.028, 7.283], [3.046, 2.03, 7.285], [-1.531, 4.603, 7.385], [-1.539, 2.818, 8.005], [0.136, 0.334, 8.159], [2.962, 0.332, 8.157], [1.543, 4.73, 8.472], [1.606, 2.45, 10.018], [-1.49, 4.398, 10.584], [4.667, 0.745, 10.614], [-0.379, 2.574, 13.366], [2.588, 4.28, 13.401], [2.584, 0.841, 13.4], [1.546, 2.572, 16.352], [-1.443, 4.301, 16.288], [4.707, 0.836, 16.302]]}, "structure_relaxed_in_r2scan": {"lattice_angstrom": [[6.152, 0.0, 0.0], [-3.076, 5.327, 0.0], [1.236, 1.739, 36.664]], "species": ["Er", "Er", "Er", "Si", "Er", "Er", "Si", "Si", "Er", "Er", "C", "C", "C", "C", "Si", "Si", "Si", "Si", "C", "C", "C", "C", "Si", "Si", "Si", "Si", "C", "C", "C", "C", "Si", "Si", "Si", "Si", "C", "C", "C", "C", "Si", "Si", "Si", "Si", "C", "C", "C", "C", "Si", "Si", "Si", "Si", "C", "C", "C", "C", "Si", "Si", "Si", "Si", "C", "C", "C", "C", "Si", "Si", "Si", "Si", "Si", "C", "C", "C", "Si", "Si", "Si", "C", "Er", "Er", "Er", "Er", "Er", "Er", "Er", "Er", "Er"], "cartesian_positions_angstrom": [[1.513, 2.551, -17.884], [-1.578, 4.19, -17.817], [4.447, 0.783, -17.186], [3.154, 3.155, -15.433], [1.303, 0.7, -15.069], [0.202, 3.675, -14.848], [4.27, 1.219, -14.234], [-0.106, 5.245, -12.46], [3.08, 3.436, -12.316], [0.024, 1.704, -12.207], [3.064, 0.004, -10.484], [-1.531, 2.648, -10.445], [-3.087, 5.324, -10.439], [1.527, 2.651, -10.432], [-1.54, 4.438, -9.827], [1.521, 4.439, -9.834], [3.069, 1.758, -9.814], [-0.006, 1.773, -9.656], [-1.535, 4.44, -7.903], [1.524, 4.441, -7.904], [3.073, 1.766, -7.896], [-0.004, 1.772, -7.823], [3.071, 3.551, -7.28], [-0.003, 3.565, -7.247], [1.548, 0.876, -7.247], [4.597, 0.876, -7.246], [-0.002, 3.553, -5.349], [1.538, 0.885, -5.35], [3.073, 3.551, -5.366], [4.609, 0.884, -5.348], [1.537, 4.437, -4.731], [3.074, 1.776, -4.732], [-1.541, 4.437, -4.731], [-0.002, 1.774, -4.732], [1.538, 4.44, -2.836], [3.076, 1.776, -2.836], [-1.538, 4.44, -2.836], [0.0, 1.776, -2.836], [0.0, 0.0, -2.205], [-1.538, 2.664, -2.205], [3.076, 0.0, -2.205], [1.538, 2.664, -2.205], [0.0, 0.0, -0.312], [-1.538, 2.664, -0.312], [3.076, 0.0, -0.312], [1.538, 2.664, -0.312], [1.538, 4.44, 0.312], [3.076, 1.776, 0.312], [-1.538, 4.44, 0.312], [0.0, 1.776, 0.312], [1.538, 4.44, 2.199], [3.076, 1.776, 2.199], [-1.538, 4.44, 2.199], [0.0, 1.776, 2.199], [0.0, 3.552, 2.83], [1.538, 0.888, 2.83], [3.076, 3.552, 2.83], [4.614, 0.888, 2.83], [-0.049, 3.55, 4.695], [1.539, 0.924, 4.755], [3.13, 3.551, 4.696], [4.615, 0.852, 4.797], [1.54, 4.344, 5.27], [3.093, 1.798, 5.388], [-1.533, 4.489, 5.407], [-0.015, 1.798, 5.387], [1.54, 3.27, 7.315], [0.036, 2.013, 7.291], [3.044, 2.012, 7.29], [-1.526, 4.602, 7.359], [-1.538, 2.812, 8.015], [0.164, 0.324, 8.214], [2.943, 0.324, 8.217], [1.55, 4.698, 8.547], [1.585, 2.426, 10.007], [-1.511, 4.409, 10.589], [4.66, 0.757, 10.581], [-0.399, 2.574, 13.291], [2.571, 4.273, 13.373], [2.571, 0.835, 13.412], [1.511, 2.553, 16.2], [-1.462, 4.303, 16.079], [4.7, 0.857, 16.075]]}}], "notes_on_the_results": {"notes": ["in its cell the two crystals have mixed, so the interface isn't abrupt: the barrier there is that of the mixed layer found, and not of the contact's own crystal and face, and the interface energy includes the heat of that reaction, as far as this thin cell and short search let it go", "the search could add or remove atoms at the chemical potentials given, as if from a reservoir, and the interface energy includes what that gained; had the two crystals been their only source, with pure elements left over, the same cells would give 0.73 J/m², or less if those elements reacted in turn", "the learned potential has this contact's own cell up to 4% from r²SCAN's, so its choice of cells, and the strain energy that the interface energy rests on, are less sure"]}, "run_times": ["structure search with the learned potential PET-MAD (83 atoms): 568 s on 16 vCPUs (AMD EPYC).", "r²SCAN relaxation in our DFT code (83 atoms): 119 s on 16 vCPUs (Intel Xeon).", "r²SCAN single point in our DFT code (83 atoms): 269 s on 16 vCPUs (AMD EPYC)."]}